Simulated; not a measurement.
{"formula": "La6BiTe5", "space_group": "C2/m", "property": "electric field gradients and quadrupole couplings", "method": {"name": "r²SCAN+rVV10", "program": "dft", "known_error": "In our tests on 74 crystals, 83 quadrupole couplings of various elements lay typically 10% from the measured ones, and within 25% four times in five, though small ones can be far off."}, "notes": ["Spin–orbit coupling is left out, which can move the gradients at and beside Bi and Te. In our tests it moved some heavy elements' by next to nothing, and Bi's in Bi₂Se₃ by over half."], "caution": "Some of these results are doubtful; see the notes after them.", "structure": {"cell": {"a": 7.951, "b": 13.772, "c": 7.945, "beta": 109.51}, "sites": [["La", "4i", 0.2503, 0, 0.7489], ["La", "8j", 0.2493, 0.3331, 0.749], ["Bi", "2a", 0, 0, 0], ["Te", "2d", 0, 0.5, 0.5], ["Te", "4g", 0, 0.3331, 0], ["Te", "4h", 0, 0.1663, 0.5]], "relaxed_in": "r²SCAN+rVV10", "starting_structure": "a calculated one from the Alexandria database"}, "values": {"sites": null}, "ground_state": {"method": "r²SCAN+rVV10", "program": "dft", "energy_above_hull_meV_per_atom": 0, "magnetic_order": "none"}, "notes_on_the_results": {"notes": ["The gradients are for atoms at rest. Vzz is the tensor's principal value of largest size, in 10²¹ V/m², and η its asymmetry. C_Q is the size of eQVzz/h, for ²⁰⁹Bi, which has spin 9/2 and Q = −422 mb (arXiv:2503.19488). A site's number counts its element's sites in the structure's order. None is given as a value, since a gradient at Bi didn't settle.", "The gradient at Bi didn't settle, since its Vzz of about +0.47 changes by 0.32 on a coarser mesh of k-points.", "Vzz at other sites: La1 −2.13, La2 −2.16, Te1 −1.02, Te2 +0.67, Te3 −0.60.", "At another element's site that isn't called unsure, a coarser mesh of k-points may change the gradient by up to a quarter, or by 0.04 × 10²¹ V/m² where it is small."]}, "run_times": {"this_property": ["r²SCAN+rVV10 single point with electric field gradients, 2 runs (12 atoms, 800 eV cutoff): 69 s (240 k-points) and 2.0 min (8×8×8 k-mesh) on 16 vCPUs (AMD EPYC)."]}}